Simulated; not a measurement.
{"formula": "LaPSe", "space_group": "Pnma", "property": "band gap", "method": {"name": "HSE06, without phonons or spin–orbit coupling, but for the values that name the coupling", "program": "dft"}, "notes": ["HSE06's band edges were sought on its k-mesh, at points where the ground state's bands lie at or near their edges, and where its own levels pointed to a narrower gap. So a place that symmetry doesn't fix is usually taken from those bands, and is only rough.", "Coordinates of k are in the reciprocal axes of the conventional cell."], "structure": {"cell": {"a": 5.864, "b": 5.751, "c": 17.632}, "sites": [["La", "4c", 0.0175, 0.25, 0.1306], ["La", "4c", 0.4815, 0.25, 0.8542], ["P", "8d", 0.1837, 0.0527, 0.5033], ["Se", "4c", 0.0157, 0.25, 0.3103], ["Se", "4c", 0.4857, 0.25, 0.6791]], "relaxed_in": "r²SCAN+rVV10", "starting_structure": "a calculated one from the Alexandria database"}, "values": {"band_gap_eV": 0.94, "gap_type": "indirect", "valence_top_at": "near k = (0.43, 0, 0)", "conduction_bottom_at": "Γ", "least_direct_gap_eV": 1.25, "least_direct_gap_at": "near k = (0.48, 0, 0)", "band_gap_with_spin_orbit_eV": 0.94}, "ground_state": {"method": "r²SCAN+rVV10", "program": "dft", "energy_above_hull_meV_per_atom": 0, "band_gap_eV": 0.7, "magnetic_order": "none"}, "notes_on_the_results": {"notes": ["Spin–orbit coupling doesn't change the gap in r²SCAN on this structure, and so is taken not to change HSE06's."], "on_the_method": {"known_error": "In our tests on 27 semiconductors to which it gave under 1 eV, HSE06 missed the measured gap by 0.2 eV on average."}}, "run_times": {"this_property": ["HSE06 single point with band energies (24 atoms, 18 k-points, bands at 8 k-points): 52 s on 32 vCPUs (AMD EPYC).", "r²SCAN single point (24 atoms, 18 k-points): 18 s on 4 vCPUs (AMD EPYC).", "r²SCAN single point (24 atoms, 80 k-points): 17 s on 16 vCPUs (AMD EPYC).", "r²SCAN single point with band energies, 5 runs (24 atoms, 36 k-points): from 11 s (bands at 8 k-points) to 40 s (bands at 7 k-points) on 16 vCPUs, summing to 2.1 min.", "r²SCAN+SOC single point with band energies (24 atoms, 32 k-points, with a search for the band edges over many further k-points): 1.7 min on 16 vCPUs (AMD EPYC).", "Together these used 94 vCPU-minutes.", "Of these, the runs added for a study of the band edges with spin–orbit coupling (methods run: r²SCAN, r²SCAN+SOC) used 66 vCPU-minutes.", "A calculation may also rest on runs that weren't added for it."]}}